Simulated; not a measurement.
{"reaction": "AlCl2(OAc) → AlCl2 + OAc", "what": "Loss of OAc from (acetato)dichloroaluminium as a radical, in the gas", "ligands": {"OAc": "acetato"}, "about": "Each species is calculated as one uncharged molecule in vacuum, in its lowest form found, whatever its form in a real solid, liquid or vapour. Molecules are chosen to fill series, and some have never been made.", "series": ["Loss of OAc from MCl2(OAc) as a radical, in the gas", "Loss of X from AlCl2X as a radical, in the gas", "Loss of OAc from Al(OAc)Z2 as a radical, in the gas"], "method": {"program": "The DFT code, in Gaussian basis sets, with all electrons and scalar relativity (X2C).", "structures": "Shapes, conformers and spins were searched with the learned potential OrbMol-v2. The lowest few of each spin were then relaxed in PBE0-D3(BJ), which also gave the harmonic vibrations. That used x2c-TZVPPall on C and H, and the energies' basis on other atoms.", "energies": "Single points on those structures, each with a search for lower electronic states, in x2c-TZVPPall (quadruple zeta from K on) with added diffuse functions, and with no counterpoise correction. Open shells are unrestricted, and so is a singlet where that lowers it. Each species has the spin that is lowest in ωB97M-V, which is the main method. ωB97M(2) is a double hybrid.", "CCSD(T)": "On restricted Hartree–Fock orbitals, in x2c-TZVPPall, plus MP2's change on going to x2c-QZVPPall with added diffuse functions. Hf to Hg instead have cc-pwCVTZ-PP and cc-pwCVQZ-PP, with core potentials. The valence is correlated, with any shells just under it, and the rest is frozen. It isn't extrapolated to a complete basis. Where CCSD(T)'s reference wasn't Hartree–Fock's lowest determinant, both runs of MP2 kept that reference, by maximum overlap. ", "thermal_terms": "An ideal gas at 1 bar, of rigid rotors with PBE0-D3(BJ)'s unscaled harmonic vibrations. The entropy of modes under about 100 cm⁻¹ is damped by Grimme's formula. Only one conformer counts, so entropies and free energies of floppy molecules are rough. All the methods share these terms, and the spin–orbit shift.", "charges_and_bond_orders": "Intrinsic charges and spin populations come from the DFT code's own form of intrinsic atomic orbitals, and bond orders are Wiberg–Mayer indices in similar orbitals.", "spin_orbit_coupling": "Only degenerate radicals' first-order lowering is counted, from their PBE0 orbitals, or for a free atom from the DFT code's built-in PBE atom."}, "check_against_measurements": "This reaction counts as unchecked, as the check had too few cases like it. On 36 measured main-group bond enthalpies (nearly all to H, halogens or alkyls, and none of them to Ga or In), ωB97M-V is off by a mean of 10 kJ/mol (3.1%), and passes the marks that were set beforehand.", "check_of_the_search": "Of 139 random reactions that were searched again, with 2.5 times the effort and other random starts, 0 of 263 species and 2 of 32 saddles came out over 4 kJ/mol lower. The largest fall in a barrier was 41 kJ/mol (13%). The reaction enthalpies moved by a mean of 0.1 kJ/mol (0.04%). That leaves out 1 whose repeat hadn't ended.", "doubts": ["Some of these results are doubtful; see the notes after them."], "products_less_reactants": {"enthalpy_at_298_K_kJ_per_mol": {"ωB97M-V": 587.1, "PBE0-D3(BJ)": 546.6, "r²SCAN-D4": 535.0, "ωB97M(2)": 576.5, "CCSD(T)": 582.8}, "agreement": "The 5 values agree on its sign. They span 52 kJ/mol, or 9% of ωB97M-V's.", "its_parts_kJ_per_mol": {"ωB97M-V electronic energy": 599.5, "spin–orbit shift": 0.0, "PBE0-D3(BJ) zero-point energy": -14.5, "heating to 298 K": 2.2}, "PBE0-D3(BJ)_entropy_at_298_K_J_per_mol_K": 192, "ωB97M-V_Gibbs_energy_at_1_bar_kJ_per_mol": {"298 K": 530, "500 K": 490, "700 K": 451}, "D3(BJ)_dispersion's_part_of_PBE0's_value_kJ_per_mol": 7.4}, "the_broken_bond_in_PBE0-D3(BJ)": {"ligand": "OAc", "binds": "by 2 of its 2 possible donor atoms", "distances_Å": {"Al–O": [1.872, 1.873]}, "sum_of_those_bonds'_orders": 0.8, "ligand's_intrinsic_charge_e": -0.44, "ligand's_Bader_charge_e": -0.84, "electronic_energy_to_part_the_unrelaxed_fragments_kJ_per_mol": 566, "their_relaxation_afterwards_kJ_per_mol": {"the rest": -1, "the ligand": -8}}, "ceilings_on_the_rate": {"method": "A rough ceiling, as no path was searched: the equilibrium constant, times the rate at which the two products would rejoin if every collision of hard spheres 5 Å across did so, and at most kT/h. A barrier to rejoining, a change of spin or the need to line up makes the real rate lower, perhaps by powers of ten. It's the forward rate alone, in the high-pressure limit, so a small molecule at a reactor's pressure can be far slower, and a surface far faster. The rates aren't checked against measurements, and an error of 10 kJ/mol changes one 8-fold at 300 °C. The methods share their entropies, whose error can be tenfold too, and isn't in the spread.", "200 °C": {"log10_of_the_rate_per_s": {"ωB97M-V": -44.9, "PBE0-D3(BJ)": -40.4, "r²SCAN-D4": -39.2, "ωB97M(2)": -43.7, "CCSD(T)": -44.4}, "spread_across_methods_in_powers_of_ten": 5.8, "in_ωB97M-V": {"set_by": "the products' parting", "ΔH_kJ_per_mol": 586, "log10_of_the_prefactor_of_exp(−ΔH/RT)_per_s": 19.8}}, "300 °C": {"log10_of_the_rate_per_s": {"ωB97M-V": -33.6, "PBE0-D3(BJ)": -29.9, "r²SCAN-D4": -28.9, "ωB97M(2)": -32.7, "CCSD(T)": -33.2}, "spread_across_methods_in_powers_of_ten": 4.8, "in_ωB97M-V": {"set_by": "the products' parting", "ΔH_kJ_per_mol": 585, "log10_of_the_prefactor_of_exp(−ΔH/RT)_per_s": 19.7}}, "400 °C": {"log10_of_the_rate_per_s": {"ωB97M-V": -25.7, "PBE0-D3(BJ)": -22.6, "r²SCAN-D4": -21.7, "ωB97M(2)": -24.9, "CCSD(T)": -25.4}, "spread_across_methods_in_powers_of_ten": 4.0, "in_ωB97M-V": {"set_by": "the products' parting", "ΔH_kJ_per_mol": 584, "log10_of_the_prefactor_of_exp(−ΔH/RT)_per_s": 19.6}}}, "species": [{"species": "AlCl2(OAc)", "name": "(acetato)dichloroaluminium", "formula": "C2H3AlCl2O2", "spin": "singlet", "starts_relaxed": {"by the learned potential": 24, "by DFT, until clearly higher": 1}, "in_PBE0-D3(BJ)": {"bonds_to_the_centre": [{"ligand": "Cl", "count": 2, "distances_Å": {"Al–Cl": 2.082}, "bond_order": 0.94, "relaxed_force_constant_N_per_m": 267, "ligand's_intrinsic_charge_e": -0.38}, {"ligand": "OAc", "count": 1, "binds": "by 2 of its 2 possible donor atoms", "distances_Å": {"Al–O": [1.872, 1.873]}, "sum_of_those_bonds'_orders": 0.8, "ligand's_intrinsic_charge_e": -0.44}], "angles_degrees": {"Cl–Al–Cl": [120], "Cl–Al–O": [114], "O–Al–O": [70]}, "centre's_charge_e": {"intrinsic": 1.2, "Bader": 2.47}, "dipole_moment_D": 4.61, "highest_filled_level_eV": -9.0, "orbital_gap_eV": 7.7, "zero_point_energy_kJ_per_mol": 146.5, "entropy_at_298_K_J_per_mol_K": 383, "strongest_harmonic_infrared_bands_[cm⁻¹,km/mol]": [[582, 137], [598, 109], [769, 136], [1555, 296], [1566, 212]], "atoms_Å": "Al 0.000 0.000 0.000; Cl 1.483 1.229 -0.792; Cl -0.099 -0.333 2.053; O -1.671 0.186 -0.823; C -1.474 -0.964 -1.338; C -2.476 -1.616 -2.207; O -0.368 -1.518 -1.033; H -3.229 -2.078 -1.563; H -2.975 -0.872 -2.824; H -2.010 -2.389 -2.813"}}, {"species": "AlCl2", "name": "aluminium dichloride", "formula": "AlCl2", "spin": "doublet", "⟨S²⟩_in_ωB97M-V": 0.751, "starts_relaxed": {"by the learned potential": 8, "by DFT, until clearly higher": 3}, "in_PBE0-D3(BJ)": {"bonds_to_the_centre": [{"ligand": "Cl", "count": 2, "distances_Å": {"Al–Cl": 2.101}, "bond_order": 1.0, "relaxed_force_constant_N_per_m": 241, "ligand's_intrinsic_charge_e": -0.36}], "angles_degrees": {"Cl–Al–Cl": [119]}, "centre's_charge_e": {"intrinsic": 0.72, "Bader": 1.63}, "centre's_intrinsic_spin_population": 0.83, "dipole_moment_D": 1.49, "highest_filled_level_eV": -6.72, "orbital_gap_eV": 3.38, "zero_point_energy_kJ_per_mol": 7.0, "entropy_at_298_K_J_per_mol_K": 290, "strongest_harmonic_infrared_bands_[cm⁻¹,km/mol]": [[144, 7], [456, 46], [571, 169]], "atoms_Å": "Al 0.000 0.000 0.000; Cl 0.997 0.455 -1.792; Cl 0.917 -1.303 1.369"}}, {"species": "OAc", "name": "the neutral radical of the acetato ligand", "formula": "C2H3O2", "smiles": "CC([O])=O", "spin": "doublet", "⟨S²⟩_in_ωB97M-V": 0.757}], "notes_on_the_results": {"doubts": ["The DFT code warned of OAc in CCSD(T) (other roots, reference not lowest), so that method's value is less sure."]}, "run_times": ["search over shapes, conformers and spins, with the learned potential OrbMol-v2, 3 runs (3 to 10 atoms): 9 to 34 s each on 4 vCPUs (AMD EPYC, Intel Xeon).", "PBE0-D3(BJ) relaxations and vibrations, in the DFT code, 3 runs (3 to 10 atoms): 31 to 164 s each on 4 vCPUs (AMD EPYC).", "single points in four functionals, with PBE0's charges and bond orders, in the DFT code, 3 runs (3 to 10 atoms): 10 to 119 s each on 4 vCPUs (AMD EPYC).", "CCSD(T) in a triple-zeta basis, and MP2 in a quadruple-zeta one, in the DFT code (10 atoms): 41 s on 16 vCPUs (AMD EPYC).", "CCSD(T) in a triple-zeta basis, and MP2 in a quadruple-zeta one, in the DFT code (3 atoms): 8 s on 4 vCPUs (AMD EPYC).", "CCSD(T) in a triple-zeta basis, and MP2 in a quadruple-zeta one, in the DFT code, 2 runs (7 atoms): 58 to 77 s each on 8 vCPUs (AMD EPYC, Intel Xeon).", "PBE0-D3(BJ) single points of the two unrelaxed fragments, in the DFT code (3 atoms): 10 s on 4 vCPUs (AMD EPYC)."]}